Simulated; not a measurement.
{"formula": "GeSe", "space_group": "R3m", "property": "band gap", "method": {"name": "HSE06, without phonons or spin–orbit coupling, but for the values that name the coupling", "program": "dft", "known_error": "In our tests on 27 semiconductors to which it gave under 1 eV, HSE06 missed the measured gap by 0.2 eV on average."}, "notes": ["HSE06's band edges were sought on its k-mesh, at points where the ground state's bands lie at or near their edges, and where its own levels pointed to a narrower gap. So a place that symmetry doesn't fix is usually taken from those bands, and is only rough.", "In our tests on 16 gaps under 4 eV, HSE06 with the coupling was 0.2 eV narrower than measured on average, and it can be 1 eV narrower in an ionic crystal.", "Coordinates of k are in the reciprocal axes of the conventional cell."], "caution": "The crystal's structure or ground state is in some doubt; see the notes after the results.", "structure": {"cell": {"a": 3.914, "c": 10.776}, "sites": [["Ge", "3a", 0, 0, 0], ["Se", "3a", 0, 0, 0.4569]], "relaxed_in": "r²SCAN", "starting_structure": "a calculated one from the Alexandria database"}, "values": {"band_gap_eV": 0.61, "gap_type": "indirect", "valence_top_at": "near k = (0.12, 0, 1.08)", "conduction_bottom_at": "zone-boundary point k = (0.5, 0, 0.5)", "least_direct_gap_eV": 0.86, "least_direct_gap_at": "zone-boundary point k = (0.5, 0, 0.5)", "band_gap_with_spin_orbit_eV": 0.54}, "measured": ["Measured on GeSe (Pnma): band gap 1.0 eV (single crystal, optical absorption).", "Measured on GeSe (orthorhombic, Pnma): band gap 1.14 eV (single crystal).", "Measured on GeSe (orthorhombic, Pnma): band gap 1.16 eV.", "Measured on GeSe (Pnma): smallest direct gap 1.15 eV (single crystal, room-temperature absorption).", "Measured on GeSe (orthorhombic layered, Pnma): smallest direct gap 1.21 eV (300 K, photoreflectance)."], "ground_state": {"method": "r²SCAN", "program": "dft", "energy_above_hull_meV_per_atom": 68, "band_gap_eV": 0.46, "magnetic_order": "none"}, "notes_on_the_results": {"notes": ["The gap with spin–orbit coupling is HSE06's, less the 0.07 eV that the coupling takes from the gap in r²SCAN on this structure.", "The remaining notes are on the crystal's structure and ground state.", "Another structure of this formula, one from Alexandria in space group R-3m, lies 64 meV per atom below the crystal.", "Another structure of this formula, a measured one (COD 1528768) in space group Pnma, lies 31 meV per atom below the crystal."]}, "run_times": {"this_property": ["HSE06 single point with band energies (2 atoms, 7×7×7 k-mesh, bands at 8 k-points): 11 s on 16 vCPUs (AMD EPYC).", "r²SCAN+SOC single point with band energies (2 atoms, 7×7×7 k-mesh, with a search for the band edges over many further k-points): 6 s on 4 vCPUs (AMD EPYC).", "Together these used 3.3 vCPU-minutes.", "Of these, the runs added for a study of the band edges with spin–orbit coupling (methods run: r²SCAN+SOC) used 24 vCPU-seconds.", "A calculation may also rest on runs that weren't added for it."]}}